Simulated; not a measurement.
{"formula": "CaTi5O11", "space_group": "Pnma", "property": "elastic stiffness", "method": {"name": "r²SCAN, from the stresses under strains of about 1% with the atoms relaxed, at 0 K", "program": "dft", "known_error": "In our tests of r²SCAN on semiconductors and insulators without moments, the bulk modulus was typically 6% from the measured one (167 crystals), and the shear modulus 4%, mostly too high (57)."}, "notes": ["The constants are the independent ones, in Voigt's notation, with x along a and y in the plane of a and b.", "The first three moduli are a polycrystal's, as Hill's means of Reuss's and Voigt's bounds, and they give the sound speeds and the Debye temperature. The hydrostatic bulk modulus is a single crystal's, in the limit of zero pressure. The minimum conductivity is Cahill's estimate of what vibrations alone would carry in the same solid fully disordered, at high temperature, and isn't the crystal's.", "An elastically stable crystal can still have unstable vibrations.", "The remaining notes are on the crystal's structure and ground state.", "In a wide-gap oxide of Ti, V, Nb, Ta, Mo or W, the gap in r²SCAN is typically 0 to 15% below the measured edge of absorption, by our tests."], "values": {"bulk_modulus_GPa": 178, "shear_modulus_GPa": 73.6, "young_modulus_GPa": 194, "poisson_ratio": 0.32, "elastically_stable": true, "elastic_constants_GPa": {"C11": 283, "C12": 120, "C13": 139, "C22": 275, "C23": 111, "C33": 302, "C44": 70.7, "C55": 66.1, "C66": 70.0}, "density_g_per_cm3": 3.75, "hydrostatic_bulk_modulus_GPa": 177, "bulk_modulus_bounds_GPa": [177, 178], "shear_modulus_bounds_GPa": [73.2, 74.0], "universal_anisotropy_index": 0.06, "bulk_over_shear_modulus": 2.41, "young_moduli_along_x_y_z_GPa": [199, 213, 222], "linear_compressibilities_along_x_y_z_per_TPa": [1.78, 2.17, 1.69], "longitudinal_sound_speed_km_per_s": 8.58, "transverse_sound_speed_km_per_s": 4.43, "mean_sound_speed_km_per_s": 4.96, "debye_temperature_K": 648, "minimum_lattice_thermal_conductivity_W_per_m_K": 1.9}, "structure": {"cell": {"a": 12.047, "b": 17.791, "c": 3.767}, "sites": [["Ca", "4c", 0.1191, 0.25, 0.0066], ["Ti", "4c", 0.4067, 0.25, 0.9729], ["Ti", "8d", 0.0668, 0.0775, 0.5004], ["Ti", "8d", 0.2283, 0.5752, 0.5007], ["O", "4c", 0.4235, 0.25, 0.5015], ["O", "8d", 0.0456, 0.1779, 0.5013], ["O", "8d", 0.0793, 0.5452, 0.5003], ["O", "8d", 0.1063, 0.0765, 0.0007], ["O", "8d", 0.2097, 0.675, 0.4993], ["O", "8d", 0.2403, 0.0544, 0.5006]], "relaxed_in": "r²SCAN", "starting_structure": "a calculated one from the Materials Cloud three-dimensional crystals database, as copied in the data set Massive Atomic Diversity"}, "ground_state": {"method": "r²SCAN", "program": "dft", "energy_above_hull_meV_per_atom": 1, "magnetic_order": "none"}, "run_times": {"this_property": ["r²SCAN relaxation in a fixed cell for the elastic constants, 6 runs (68 atoms, 24 k-points): from 24 s (1 step) to 1.8 min (6 steps) on 16 vCPUs (AMD EPYC), summing to 7.0 min.", "r²SCAN relaxation in a fixed cell for the elastic constants (68 atoms, 24 k-points, 7 steps): 5 s on one H100 GPU.", "Together these used 1.9 vCPU-hours and 5 s of an H100."]}}